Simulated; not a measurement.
{"fragment": "CH2", "formula": "CH2", "covered_by": "CH3*, 14 in the cell, or 10.2 a nm²", "face": "γ-TiAl(110)", "about": "Part of a network of reactions for the thermal atomic layer deposition of TiAl on itself. The slab was cut from the crystal at rev-vdW-DF2's lattice (a = 2.808, c = 4.064 Å), and is 8.4 Å thick, with its lowest 57% of atoms held and Al outermost. Its indices are those of the usual four-atom cell, whose a is √2 times that one. In rev-vdW-DF2 it had the lowest surface energy, by only 1 to 3%, of 8 endings of 5 low-index faces that aren't polar, each in its smallest cell, at chemical potentials midway between those of the film's equilibria with its two neighbouring solids. In rev-vdW-DF2's tests of this slab with Cl, CO and an adatom, a finer k-mesh than the energies' moved an energy of adsorption by up to 0.02 eV (1.3%), a wider cell (where the site was the same) by 0.02 eV (1.4%), and more held layers by 0.09 eV (6.0%), where the percentages are of those energies' mean size. The film is taken to be this form of the crystal, though it may grow in another, or be amorphous. The clean slab has no moment in rev-vdW-DF2, but r²SCAN+rVV10 has a magnetic state that is 5 meV an atom lower, which isn't used.", "method": "Plane-wave PAW DFT in our DFT code. rev-vdW-DF2 made the structures and vibrations, from starts that learned potentials proposed, and r²SCAN+rVV10, optB88-vdW and RPBE are single points on those structures. optB88-vdW is close kin to rev-vdW-DF2, so their agreement shows little. RPBE has no dispersion, so it binds large fragments too weakly, to the slab and to each other. A star marks what is adsorbed. Energies are electronic, with no zero-point energy unless they say so. PET-MAD ran with D3 dispersion. The slab is Al48Ti36, with its lowest 48 atoms held, in a cell of 1.37 nm² by 25 Å, with a dipole correction. Its k-mesh is 2×2 shifted for structures and 3×3 for energies, which are extrapolated from a Gaussian smearing of 0.2 eV. Each energy had a search for lower electronic states. rev-vdW-DF2's also tested for a magnet, and the other methods have spin only where it found one. In a bond or a structure the slab's atoms are marked (s) and the layer's (l), and z is from the slab's highest atom under the layer alone. Atoms count as bonded within 1.22 times the sum of their covalent radii plus 0.1 Å, and hollows of different stacking aren't told apart. Wavenumbers are with the slab held still, so by the reduced mass the stretch of a bond to one of its atoms is too low, by up to about half where that atom is much the lighter. The layer is held still too, so the stretch of a heavy atom's bond to one of its light atoms can be several times too low. The layer's copies are spectators, and whatever the equation names is added to them. Every structure has that same count, which stay whole on the slab but are arranged anew, and its energy is taken against the layer alone, as its own search arranged it, which needn't be the lowest way. What is added can squeeze the spectators into the rest of a small cell, which can cost more than on a wide face at this coverage. Only a metal atom that is added, bare or in a complex, may bond to spectators, and not if one of its ligands is their like. Any other bond to one counts as another species, and so as another step. Whether such a layer would form, or last at a process's temperature, isn't tested here.", "the_layer_alone_in_rev-vdW-DF2": {"copies_by_their_bonds": {"C to 1 Al": 10, "C to 1 Al and 2 Ti; H to 1 Ti (×2)": 4}, "it_rebuilds_the_face": "It moves atoms of the slab by up to about 1.7 Å."}, "known_errors": ["Against 9 binding energies of H, O and small molecules on Ru, Rh and Ir, derived from measurements, the mean absolute error was 0.33 eV (29% of the mean size) in rev-vdW-DF2, 0.49 (43%) in r²SCAN+rVV10, 0.33 (29%) in optB88-vdW and 0.29 (25%) in RPBE. In rev-vdW-DF2, all of them were too strong. RPBE's error is mostly that of NH₃ and two alkanes, which it binds too weakly or not at all. In rev-vdW-DF2, 7 differences between them of over 0.2 eV (0.61 on average) were 25% off, and 100% had the right sign. So rev-vdW-DF2 missed our pass mark (0.2 eV and 25%, with differences under 50% off and 85% right in sign). Trends between faces are barely tested. No measured case had a halogen, a precursor or a large ligand, or was on Mo or a compound.", "That check is of clean faces. Among spectators only two values were checked, water's binding among O on Ru and CO's barrier to burning among O on Rh (with 0.44 of a layer, against the measured 0.5), and the mean absolute error was 0.18 eV (20% of the mean size) in rev-vdW-DF2, 0.33 (37%) in r²SCAN+rVV10, 0.18 (21%) in optB88-vdW and 0.27 (30%) in RPBE. These are too few for a pass.", "A lower arrangement may exist. A fragment that is no step's reactant has seldom had such a start.", "Of 161 random states and tops on covered faces, a search twice as long from another seed found one lower by over 0.1 eV for 29 (18%), by 1.12 eV at most, and only a higher one for 25. It found one for 1 of the 2 that had none.", "In 14 random cases with no spin in the narrower cells, VASP's r²SCAN+rVV10 gave the saddles' heights over their two ends within 0.008 eV of this program's on average (1.0% of their mean size), and 0.04 eV at worst."], "search": "The learned potential PET-MAD relaxed 124 starts, and then 96 changes to the lowest. Some were set aside, as a spectator broke up (30 starts); one of the slab's atoms left its site (11 starts); two spectators came within bonding distance (11 starts); a spectator rose out of contact with the slab (2 starts); it broke up (1 start). Another learned potential relaxed the lowest again. DFT relaxed 4 of the proposed structures.", "reaction": "CH4(g) → CH2* + H2(g)", "its_energy_eV": {"covered": {"rev-vdW-DF2": 0.79, "r²SCAN+rVV10": 0.72, "optB88-vdW": 0.86, "RPBE": 1.56, "range": "0.84 eV, 85% of their mean size (0.14 eV without RPBE)", "signs": "agree"}, "clean": {"rev-vdW-DF2": 0.49, "r²SCAN+rVV10": 0.53, "optB88-vdW": 0.51, "RPBE": 1.02}}, "rise_from_the_clean_face_eV": {"rev-vdW-DF2": 0.3, "r²SCAN+rVV10": 0.19, "optB88-vdW": 0.35, "RPBE": 0.55, "range": "0.36 eV, 104% of their mean size (0.16 eV without RPBE)", "signs": "agree"}, "in_rev-vdW-DF2": {"bonded": "C to 2 Al and 2 Ti; H to 1 Ti", "bonded_on_the_clean_face": "C to 2 Al and 2 Ti; H to 1 Ti", "bonds_to_the_slab_Å": {"C1–Al(s)": [2.06, 2.12], "C1–Ti(s)": [2.23, 2.27], "H3–Ti(s)": [1.96]}, "own_bonds_Å": {"C1–H2": 1.1, "C1–H3": 1.15}, "bader_charge_e": -1.5, "bader_charges_e": {"C1": -1.52, "H2": 0.06, "H3": -0.05}, "work_function_eV": {"the_layer_alone": 4.55, "with_it": 4.52}, "wavenumbers_cm-1": "329 429 534 661 672 771 1446 2369 2984", "to_the_nearest_spectators_Å": ["H2–H(l) 2.10", "C1–H(l) 2.23", "H3–H(l) 2.28"], "structure_Å": "C1 0.00 0.00 -0.44; H2 0.05 0.32 0.61; H3 -0.09 -1.14 -0.27; Ti(s) -0.23 -1.32 -2.22; Ti(s) -0.27 1.45 -2.17; Al(s) 1.98 0.14 -1.00; Al(s) -2.11 0.16 -0.50; H(l) -1.48 0.69 2.00; H(l) 0.32 2.21 -0.32; H(l) -1.30 -1.86 1.52"}, "notes_on_the_results": {"doubts": ["CH2*, with the layer, moves an atom of the slab by about 1.61 Å, so it doesn't simply lie on the face as that was cut."]}, "run_times": ["a search for a fragment's layers with the learned potential PET-MAD (172 atoms): 9,040 s on 16 vCPUs (AMD EPYC).", "anneals by molecular dynamics, and relaxations with a learned potential, and not DFT (140 atoms): 114 s on one shared H100.", "relaxations with a learned potential, and not DFT, 2 runs (140 to 143 atoms): 2 s each on one shared H100.", "rev-vdW-DF2 relaxation of a slab in our DFT code, 9 runs (140 to 143 atoms): 107 to 224 s each on 16 vCPUs (AMD EPYC, Intel Xeon).", "rev-vdW-DF2 single point on a slab in our DFT code, with a search for lower electronic states, 5 runs (140 to 143 atoms): 26 to 1,040 s each on 16 vCPUs (AMD EPYC, Intel Xeon).", "a search for a fragment's poses with the learned potential PET-MAD (87 atoms): 105 s on 16 vCPUs (AMD EPYC).", "a search for a fragment's poses among spectators with the learned potential PET-MAD (143 atoms): 1,916 s on 16 vCPUs (Intel Xeon).", "r²SCAN+rVV10 single point on a slab in our DFT code, with a search for lower electronic states, 3 runs (140 to 143 atoms): 172 to 259 s each on 16 vCPUs (AMD EPYC, Intel Xeon).", "optB88-vdW single point on a slab in our DFT code, with a search for lower electronic states, 3 runs (140 to 143 atoms): 66 to 178 s each on 16 vCPUs (AMD EPYC, Intel Xeon).", "RPBE single point on a slab in our DFT code, with a search for lower electronic states, 3 runs (140 to 143 atoms): 59 to 98 s each on 16 vCPUs (AMD EPYC, Intel Xeon).", "rev-vdW-DF2 force constants of an adsorbate by finite differences in our DFT code (143 atoms): 242 s on 16 vCPUs (AMD EPYC)."]}